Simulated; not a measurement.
{"formula": "Ba3Zr2O6", "space_group": "I4/mmm", "property": "orbital make-up of the electronic states", "method": {"name": "r²SCAN, with Löwdin's projections of the states", "program": "our DFT code", "known_error": "In our tests on 61 crystals, our DFT code and VASP agreed within 0.05 eV on a centre and 1 point on a share nine times in ten, but another choice of orbitals often changes a share by 10 to 60% of itself, and typically moves a centre by 0.1 eV, or by 0.3 for an early metal's d and 0.7 for a metal's p."}, "notes": ["Our DFT code projects the states on free atoms' orbitals, made orthogonal by Löwdin's method, and our own script averages over energy, so counts and shares are approximate.", "A shell's centre is the mean energy of the middle 80% of its filled states, over all its element's atoms, and its marks are the means around their 10% and 90% points. Its count includes its share of the bonds, so a formally empty shell has one too.", "What a shell has below the lowest energy that is counted, as in the 2s bands of N, O and F, is left out, so its count can be short.", "Energies are from the Fermi level, and states are counted down to −12 eV, or −17 for Ba 5p. A shell may have gaps between its marks, so its centre is a mean and needn't be a level. Weight in a distant band can pull a mark far out, and the centre too.", "Densities of states are of both spins, and are converged to about 5%, except beside narrow peaks and in dips. Those at the Fermi level are averaged over about 0.1 eV, so beside a steep edge they take in its tail.", "The rest of the states lies in shells that aren't named, such as most elements' outer s, or in no orbital, as between the atoms. Most metals' empty p shells aren't projected on, so their neighbours' counts and shares take in part of that weight.", "The empty d shell of Ba is projected on for the shares, and not for the counts.", "The d shell of Ba is wide enough to take in part of the neighbours' states, so its weight at the Fermi level can be too high.", "These states are calculated without spin–orbit coupling, which would split Ba 5p."], "caution": "The crystal's structure or ground state is in some doubt; see the notes after the results.", "values": {"filled_shells": {"Ba 5p": {"electrons_per_atom": 5.9, "centre_eV": -14.48, "lower_mark_eV": -14.9, "upper_mark_eV": -13.5}, "Zr 4d": {"electrons_per_atom": 2.0, "centre_eV": -5.57, "lower_mark_eV": -7.4, "upper_mark_eV": -0.7}, "O 2p": {"electrons_per_atom": 5.1, "centre_eV": -5.5, "lower_mark_eV": -6.9, "upper_mark_eV": -4.5}}, "states_at_the_fermi_level_per_eV_per_atom": 0.1, "mean_states_per_eV_per_atom_in_ranges_from_the_fermi_level": {"−1.5 to 0 eV": 0.12, "−0.3 to 0 eV": 0.089, "0 to 0.3 eV": 0.21, "0 to 1.5 eV": 0.45}, "shares_at_the_fermi_level_percent": {"Zr 4d": 66, "Ba 5d": 18, "O 2p": 6, "the rest": 10}, "states_at_the_fermi_level_per_eV_per_atom_of_its_element": {"Ba 5d": 0.068, "Zr 4d": 0.38, "O 2p": 0.011}}, "structure": {"cell": {"a": 4.203, "c": 21.798}, "sites": [["Ba", "2a", 0, 0, 0], ["Ba", "4e", 0, 0, 0.185], ["Zr", "4e", 0, 0, 0.402], ["O", "4e", 0, 0, 0.3066], ["O", "8g", 0, 0.5, 0.0953]], "relaxed_in": "r²SCAN", "starting_structure": "a calculated one from the Alexandria database"}, "ground_state": {"method": "r²SCAN", "program": "our DFT code", "energy_above_hull_meV_per_atom": 102, "magnetic_order": "none"}, "notes_on_the_results": {"notes": ["Within 1.5 eV of the Fermi level the density of states, per eV and atom and averaged over about 0.1 eV, is highest (0.72) at +1.25 eV. Unaveraged, it is under 0.002, as in a gap or a very light band, from about −4.17 to −1.47 eV.", "The remaining notes are on the crystal's structure and ground state.", "The ground state's bands, in r²SCAN, touch or overlap only slightly, and that functional can close a real gap."]}, "run_times": {"this_property": ["Our DFT code, r²SCAN single point with density of states (11 atoms, 9×9×9 k-mesh, 16×16×16 k-mesh for the density of states): 8 s on one H100 GPU.", "Our DFT code, r²SCAN single point with density of states (11 atoms, 9×9×9 k-mesh, 16×16×16 k-mesh for the density of states): 30 s on 16 vCPUs (AMD EPYC).", "Together these used 8.0 vCPU-minutes and 8 s of an H100.", "Of these, the runs added for the analysis of the shells (methods run: r²SCAN) used 8 s of an H100.", "Of these, the runs added for the analysis of the Fermi level (methods run: r²SCAN) used 8.0 vCPU-minutes.", "A calculation may also rest on runs that weren't added for it."]}}